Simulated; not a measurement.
{"material": "rutile TiO₂ with 1 Pb for Ti and 1 O vacancy in 12 formula units, in the lowest arrangement found, stress-free", "wanted": "its permittivity, soft modes and gap, as a capacitor's dielectric", "series": ["rutile TiO₂ with 1 M for Ti and 1 O vacancy in 12 formula units, in the lowest arrangement found, stress-free: M changes", "rutile TiO₂ with n times 1 Pb for Ti and 1 O vacancy, in the lowest arrangement found, stress-free: the share changes"], "method": "Plane-wave PAW DFT in VASP 6.6.1 (a patched build, r10), at 0 K and without spin, in a neutral periodic cell, Ti₁₁PbO₂₃. It has a cutoff of 600 eV, mostly the GW potentials, a correction for Pulay stress, and 8 k-points, moved a quarter of a step off Γ. The learned potential PET-MAD relaxed all 8 distinct arrangements of the added and missing atoms. It then searched for distortions from 178 shaken starts, and PBEsol relaxed its lowest 3 minima and went on from the lowest. The arrangements had two searches, of which the second and longer favoured symmetric ones, and replaced the first only if PBEsol put it 3 meV per formula unit lower. Each functional relaxed the atoms and the lattice itself, and went on downhill wherever a vibration at Γ was unstable, alone or with a strain, whose stiffness was taken from the learned potential. So only distortions with this cell's period were tried. Force constants are by central differences: along all 102 directions in PBEsol, and along the soft and polar ones (16 in r²SCAN+rVV10 and 22 in the LDA) in the others, with PBEsol's between the rest. Optical permittivities and Born charges are by perturbation theory, which VASP doesn't have for meta-GGAs. So each permittivity that is labelled r²SCAN+rVV10 has that functional's structure and forces, but PBEsol's optical part and Born charges on that structure. For fields of 1 MV/cm, the atoms are relaxed at fixed strain under the field's forces on their zero-field Born charges, with the symmetry that the field leaves. Gaps are on a finer mesh through Γ. A hybrid's is for the r²SCAN+rVV10 structure, as PBEsol's gap there plus the hybrid's change from it on a coarse mesh. The dielectric-dependent hybrid is PBE0 with its share of exact exchange set to 1 over PBEsol's mean optical permittivity there.", "definitions": "Permittivities are relative and at fixed strain, for one domain with classical ions at 0 K, and have no part from moving walls, hopping defects or carriers. a, b and c are the conventional axes of the ideal rutile structure, as this cell deforms them. Where it shears them, values along a, b and c are along the three perpendicular directions that lie nearest to them. A mean is a third of the trace. A numerical range is for every force constant being 0.1 eV/Å² stiffer or softer, and a permittivity is given as over a value where a direction that carries a dipole is too flat to resolve. The permittivity between two fields is the change in electric displacement over the change in field, each applied to the relaxed cell. An axis's soft mode is the lowest transverse vibration that gives at least a tenth of the ions' permittivity along it, or else the one that gives most. Where several give about a tenth, a slight change in the forces can change which that is. A negative frequency is an imaginary one. A polar distortion is one that allows a polarisation which the ions on their ideal sites wouldn't, and may be only a dopant's off-centring. Shifts are from the nearest ideal sites, less the anions' mean shift. Their polarisation has no part from the electrons, and includes that of the atoms that move around a dopant or vacancy, which isn't ferroelectricity. Space groups hold within 0.012 Å, and coordinations are Hoppe's effective ones. A cell's framework is the bonds of the cations on Ti's sites, up to 1.3 times each one's mean length. The cell counts as its phase while it keeps most of the ideal framework's bonds, gains few others, and keeps roughly its shape, so it may be tilted, distorted, or rebuilt around a dopant.", "known_errors": ["Against measurements, where the first method is judged by marks that were set beforehand. In these checks alone, a cell with any polar distortion counts as having a 1/ε of 0, since none of the measured crystals is ferroelectric.", "1/ε of rutile, anatase, SnO₂ and GeO₂ at room temperature, in r²SCAN+rVV10, PBEsol and the LDA: 7 values are off by a mean 27%, 31% and 21%, or with signs −23%, −31% and −19% (mark 20%). That misses.", "1/ε of rutile, titanates and BaZrO₃ under 50 K, in r²SCAN+rVV10, PBEsol and the LDA: 6 values are off by a mean 32%, 49% and 31%, or with signs −27%, −49% and −2.7% (mark 20%). That misses.", "1/ε between undoped oxides or their axes, in r²SCAN+rVV10, PBEsol and the LDA: 20 changes are off by 23%, 24% and 26% of their mean size (mark 50%); the sign is right in 20, 20 and 20 of 20 (mark 80%). That passes. Scored again afterwards, with each polar cell's own permittivity: 20 changes are off by 24%, 26% and 26% of their mean size; the sign is right in 20, 19 and 20 of 20.", "1/ε with doping or alloying, in rutile, perovskites and MgO, where Al in rutile has only a sign, in r²SCAN+rVV10, PBEsol and the LDA: 7 changes are off by 132%, 122% and 136% of their mean size (mark 50%); the sign is right in 8, 5 and 7 of 10 (mark 80%). That misses. Scored again afterwards, with each polar cell's own permittivity: 7 changes are off by 62%, 72% and 63% of their mean size; the sign is right in 8, 6 and 7 of 10.", "SrTiO₃'s permittivity between ±1 MV/cm at room temperature, from a fit that is probably extrapolated, and which of two directions in rutile a field lowers more, in r²SCAN+rVV10, PBEsol and the LDA: 1 value is off by 39%, 54% and 17%, or with signs 39%, 54% and 17% (mark 30%); the sign is right in 1, 1 and 1 of 1 (mark 100%). That misses.", "Undoped oxides' soft modes at room temperature, in r²SCAN+rVV10, PBEsol and the LDA: 11 values are off by a mean 17%, 27% and 15%, or with signs −14%, −27% and −9% (mark 15%). That misses.", "Undoped oxides' lattice constants at room temperature, in r²SCAN+rVV10, PBEsol and the LDA: 12 values are off by a mean 0.2%, 0.3% and 1.2%, or with signs −0.2%, −0.3% and −1.2% (mark 0.5%). That passes.", "Undoped oxides' optical permittivity, which for the first method is PBEsol's on its structure, in r²SCAN+rVV10, PBEsol and the LDA: 7 values are off by a mean 15%, 16% and 15%, or with signs 15%, 16% and 15% (mark 10%). That misses.", "Undoped oxides' gaps, mostly optical ones, in HSE06, the dielectric-dependent hybrid, r²SCAN+rVV10, PBEsol and the LDA: 18 values are off by a mean 8%, 6%, 29%, 42% and 40%, or with signs −2.6%, 3.0%, −29%, −42% and −40% (mark 10%); 11 changes are off by 38%, 20%, 38%, 48% and 43% of their mean size (mark 50%); the sign is right in 10, 11, 10, 9 and 10 of 11 (mark 80%). That passes.", "Undoped rutile TiO₂ is much too soft here. Its permittivity in r²SCAN+rVV10 is about 270 along a and 440 along c, against a measured 90 and 167 at room temperature, and 115 and 251 at 4 K (Samara and Peercy). So it probably turns polar too readily with strain or dopants. In PBEsol even the stress-free crystal distorts, by its vibration at (½, ½, ¼), which the real one doesn't.", "A ferroelectric cell's permittivity is that of one frozen domain. So a dopant or strain that makes it more polar can lower it here, and yet raise it at room temperature, by bringing the Curie point nearer. No such permittivity has a check against measurements.", "A finer k-mesh moved a soft mode's force constant by up to 0.1 eV/Å² in rutile, anatase and SrTiO₃, which is about 3% of a permittivity of 100, and 30% of one of 1,000. Equivalent axes can differ by as much. Four cases were repeated whole on finer meshes, which moved their gaps by under 1%.", "In the first 63 repeats in Quantum ESPRESSO, with other potentials, PBEsol's 1/ε differed by a median 3%. Soft crystals differed more: KTaO₃'s permittivity was about 330 here and 2,500 there, and BaO's 109 and 75.", "A doped cell is one arrangement, and not an average over them. So the arrangement, and the cell's shape, can decide the sign of a change, and of a trend with the share.", "The learned potential slightly favours polar forms. Of the first 135 cells that were searched again from another seed, two ended lower, by 1 and 4 meV per formula unit. "], "doubts": ["Some of these results are doubtful; see the notes after them."], "static_permittivity_along_a_b_c": {"r²SCAN+rVV10": [78.6, 78.6, 166], "PBEsol": [81.4, 81.4, 206], "LDA": [89.4, 89.4, 266]}, "mean_static_permittivity": {"r²SCAN+rVV10": 108, "PBEsol": 123, "LDA": 148}, "principal_static_permittivities": {"r²SCAN+rVV10": [73.9, 78.8, 171], "PBEsol": [71.6, 88.2, 209], "LDA": [79.3, 90.2, 275]}, "optical_permittivity_along_a_b_c": {"PBEsol on the r²SCAN+rVV10 structure": [6.82, 6.82, 7.85], "PBEsol": [6.75, 6.75, 7.79], "LDA": [6.96, 6.96, 8.0]}, "along c (the most polarisable axis in PBEsol)": {"static_permittivity's_numerical_range": {"r²SCAN+rVV10": [154, 182], "PBEsol": [185, 234], "LDA": [229, 325]}, "permittivity_between_fields_of_±1_MV_per_cm": {"r²SCAN+rVV10": 185, "PBEsol": 218, "LDA": 183}, "polarisation_gained_in_each_field_uC_per_cm2": {"r²SCAN+rVV10": [12.99, 19.53], "PBEsol": [15.38, 23.1], "LDA": [15.12, 17.1]}, "energy_stored_in_each_field_J_per_cm3": {"r²SCAN+rVV10": [6.35, 9.4], "PBEsol": [7.62, 9.45], "LDA": [6.72, 6.27]}}, "soft_mode_along_a_b_c_per_cm": {"r²SCAN+rVV10": [163, 163, 71], "PBEsol": [154, 154, 62], "LDA": [77, 77, 48]}, "its_share_of_the_ions'_permittivity": {"r²SCAN+rVV10": [0.28, 0.28, 0.35], "PBEsol": [0.29, 0.29, 0.43], "LDA": [0.13, 0.13, 0.32]}, "the_cell's_lowest_and_highest_optical_vibration_per_cm": {"PBEsol": [48, 863]}, "gap_eV": {"r²SCAN+rVV10": 2.4, "PBEsol": 2.08, "LDA": 1.97, "HSE06": 3.34, "dielectric-dependent hybrid": 3.2}, "dielectric-dependent_hybrid's_share_of_exact_exchange": 0.14, "space_group": {"r²SCAN+rVV10": "Pm, whose arrangement is itself polar", "PBEsol": "Pm, whose arrangement is itself polar", "LDA": "Pm, whose arrangement is itself polar"}, "a_b_c_A": {"r²SCAN+rVV10": [4.644, 4.644, 2.96], "PBEsol": [4.655, 4.655, 2.949], "LDA": [4.603, 4.603, 2.928]}, "angles_deg": {"r²SCAN+rVV10": [89.5, 89.5, 88.3], "PBEsol": [89.5, 89.5, 88.1], "LDA": [89.5, 89.5, 88.4]}, "volume_per_formula_unit_A3": {"r²SCAN+rVV10": 31.89, "PBEsol": 31.93, "LDA": 31.0}, "mean_polar_shift_of_Ti_along_a_b_c_A": {"r²SCAN+rVV10": [0.006, 0.006, -0.043], "PBEsol": [0.007, 0.007, -0.047], "LDA": [0.002, 0.002, -0.053]}, "polarisation_of_the_ions'_shifts_by_formal_charges_uC_per_cm2": {"r²SCAN+rVV10": 15.1, "PBEsol": 16.0, "LDA": 16.6}, "what_explains_them_in_r²SCAN+rVV10": {"by_element": {"Ti": {"mean_bond_A": 1.935, "shortest_bond_A": 1.727, "coordination": 5.4, "largest_shift_A": 0.4, "mean_PBEsol_born_charge_along_a_b_c_e": [5.7, 5.7, 6.86]}, "Pb": {"mean_bond_A": 2.294, "shortest_bond_A": 2.183, "coordination": 4.4, "largest_shift_A": 1.04, "mean_PBEsol_born_charge_along_a_b_c_e": [3.93, 3.93, 3.11]}, "O": {"largest_shift_A": 0.19, "mean_PBEsol_born_charge_along_a_b_c_e": [-2.89, -2.89, -3.41]}}, "framework's_bonds": {"ideal": 69, "lost": 1, "new": 2}, "cations_on_the_sites_beside_each_anion_vacancy": ["Pb Ti Ti"], "valence_edge": {"over_the_mean_potential_at_the_oxygen_cores_eV": 122.74, "elements'_shares": {"O": 0.72, "Pb": 0.21, "Ti": 0.06}}, "conduction_edge": {"over_the_mean_potential_at_the_oxygen_cores_eV": 125.13, "elements'_shares": {"Ti": 0.95, "O": 0.05}}}, "changes": {"from": "rutile TiO₂, stress-free", "1000 over the mean static permittivity": {"r²SCAN+rVV10": 6.2, "PBEsol": 6.0, "LDA": 2.6, "methods_agree_on_the_sign": "yes"}, "the permittivity between fields of ±1 MV/cm along the most polarisable axis": {"r²SCAN+rVV10": -119.0, "PBEsol": -197.0, "LDA": -89.0, "methods_agree_on_the_sign": "yes"}, "the gap, in eV": {"r²SCAN+rVV10": 0.19, "PBEsol": 0.21, "LDA": 0.13, "HSE06": -0.06, "dielectric-dependent hybrid": 0.2, "methods_agree_on_the_sign": "no"}}, "a_further_search": "A search three times as long as the first, from another seed, ended no more than 0.5 meV per formula unit lower in PBEsol.", "r²SCAN+rVV10_structure": {"cell_A": [[4.713, 4.713, 0.038], [4.573, -4.573, 0.0], [-0.037, -0.037, -8.878]], "fractional_positions": {"Ti": "0.0202 0.5000 0.8233; 0.9771 0.5000 0.4917; 0.9855 0.5000 0.1570; 0.4990 0.0000 0.8579; 0.9649 0.0000 0.6614; 0.4629 0.0000 0.5339; 0.0564 0.0000 0.3309; 0.0238 0.0000 0.9902; 0.5074 0.5000 0.6689; 0.4664 0.5000 0.3311; 0.5032 0.5000 0.0051", "Pb": "0.6318 0.0000 0.2211", "O": "0.9959 0.1959 0.8252; 0.9959 0.8041 0.8252; 0.1903 0.5000 0.6610; 0.9870 0.1922 0.4914; 0.9870 0.8078 0.4914; 0.1873 0.5000 0.3339; 0.9999 0.1928 0.1661; 0.9999 0.8072 0.1661; 0.1881 0.5000 0.9961; 0.4969 0.3048 0.8296; 0.2874 0.0000 0.6755; 0.6853 0.0000 0.6674; 0.4989 0.2994 0.4978; 0.3156 0.0000 0.3461; 0.4907 0.3112 0.1655; 0.2971 0.0000 0.9922; 0.7137 0.0000 0.9837; 0.4969 0.6952 0.8296; 0.4989 0.7006 0.4978; 0.4907 0.6888 0.1655; 0.8014 0.5000 0.6615; 0.8020 0.5000 0.3263; 0.7997 0.5000 0.9993"}}, "notes_on_the_results": {"doubts": ["The rutile cell is partly rebuilt, since its framework has 2 bonds that the ideal phase lacks.", "In PBEsol a field of 1 MV/cm seems to switch the cell to another polarisation or form, which may even lie slightly lower, so the permittivity between the fields includes that jump, and may not be reversible.", "In r²SCAN+rVV10, PBEsol and the LDA the cell is polar, so its permittivity may be a frozen ferroelectric's, and far from that at room temperature."]}, "run_times": ["a search with the learned potential PET-MAD, 4 runs (35 atoms): 130 to 434 s each on 16 vCPUs (AMD EPYC, Intel Xeon).", "a search with the learned potential PET-MAD, 3 runs (35 atoms): 281 to 398 s each on 32 vCPUs (AMD EPYC, Intel Xeon).", "PBEsol relaxation in VASP, 17 runs (35 atoms): 210 to 1,110 s each on 32 vCPUs (AMD EPYC, Intel Xeon).", "PBEsol forces on displaced atoms in VASP, 23 runs (35 atoms): 1,246 to 2,591 s each on 32 vCPUs (AMD EPYC, Intel Xeon).", "r²SCAN+rVV10 relaxation in VASP, 4 runs (35 atoms): 903 to 1,285 s each on 32 vCPUs (AMD EPYC, Intel Xeon).", "PBEsol permittivity and Born charges by perturbation theory in VASP, 3 runs (35 atoms): 1,104 to 2,868 s each on 32 vCPUs (AMD EPYC).", "r²SCAN+rVV10 forces on displaced atoms in VASP, 16 runs (35 atoms): 732 to 2,352 s each on 32 vCPUs (AMD EPYC, Intel Xeon).", "r²SCAN+rVV10 relaxation under constant forces in VASP, 6 runs (35 atoms): 427 to 1,745 s each on 32 vCPUs (AMD EPYC, Intel Xeon).", "r²SCAN+rVV10 levels on a fine mesh in VASP (35 atoms): 598 s on 32 vCPUs (Intel Xeon).", "PBEsol relaxation under constant forces in VASP, 2 runs (35 atoms): 629 to 638 s each on 32 vCPUs (AMD EPYC, Intel Xeon).", "PBEsol levels on a fine mesh in VASP, 4 runs (35 atoms): 336 to 478 s each on 32 vCPUs (AMD EPYC, Intel Xeon).", "LDA relaxation in VASP, 3 runs (35 atoms): 532 to 1,020 s each on 32 vCPUs (AMD EPYC).", "LDA forces on displaced atoms in VASP, 11 runs (35 atoms): 361 to 1,283 s each on 32 vCPUs (AMD EPYC, Intel Xeon).", "LDA permittivity and Born charges by perturbation theory in VASP (35 atoms): 1,127 s on 32 vCPUs (AMD EPYC).", "LDA relaxation under constant forces in VASP, 2 runs (35 atoms): 764 to 895 s each on 32 vCPUs (AMD EPYC).", "LDA levels on a fine mesh in VASP (35 atoms): 219 s on 32 vCPUs (Intel Xeon).", "HSE06 single point in VASP, 3 runs (35 atoms): 992 to 1,676 s each on 32 vCPUs (AMD EPYC, Intel Xeon).", "dielectric-dependent hybrid single point in VASP (35 atoms): 1,008 s on 32 vCPUs (Intel Xeon)."]}